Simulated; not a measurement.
{"formula": "Pd3Ag", "space_group": "Cmmm", "property": "plasma frequency and Fermi velocity", "method": {"name": "r²SCAN", "program": "The DFT code and BoltzTraP2 26.3.1", "known_error": "In our tests on 28 metals, its plasma frequencies missed the measured ones by 13% in the median and were mostly too high, most of all in the magnets Fe and FeSn, at 1.7 and 2.6 times the measured."}, "notes": ["BoltzTraP2 interpolated the bands from 3513 irreducible k-points. The sums over the Fermi surface are at 300 K, without spin–orbit coupling. The plasma frequency is Drude's, unscreened. All electrons are taken to have one mean free path λ, which isn't calculated. Correlations that make electrons heavier are left out.", "These are the figures of the magnetic order that is given, and can change much with that order."], "caution": "The crystal's structure or ground state is in some doubt; see the notes after the results.", "values": {"plasma_frequency_eV": 6.17, "rms_fermi_velocity_1e5_m_per_s": 4.73, "resistivity_times_mean_free_path_1e-16_ohm_m2": 7.52, "lowest_plasma_frequency_eV": 5.83, "highest_plasma_frequency_eV": 6.61, "resistivity_times_mean_free_path_along_best_axis_1e-16_ohm_m2": 6.4, "resistivity_times_mean_free_path_along_worst_axis_1e-16_ohm_m2": 9.0, "spin_polarisation_of_current_percent": -4}, "structure": {"cell": {"a": 5.553, "b": 8.033, "c": 2.77}, "sites": [["Pd", "2a", 0, 0, 0], ["Pd", "4f", 0.25, 0.25, 0.5], ["Ag", "2b", 0.5, 0, 0]], "relaxed_in": "r²SCAN", "starting_structure": "a calculated one, made by putting other elements into a structure from the Materials Project or the Crystallography Open Database and relaxing it with the learned potential PET-OMat"}, "ground_state": {"method": "r²SCAN", "program": "dft", "energy_above_hull_meV_per_atom": 5, "magnetic_order": "ferromagnetic", "kind_of_order_is_decided_in_this_method": false}, "notes_on_the_results": {"notes": ["The plasma frequency is 6.61 eV along c, 6.04 along a and 5.83 along b, with a root mean square of 6.17.", "The resistivity times λ is 6.40 × 10⁻¹⁶ Ω m² along c, 7.59 along a and 9.00 along b, with a harmonic mean of 7.52.", "The mean plasma frequency is 4.26 eV for the majority spin and 4.45 eV for the minority spin, which add in squares. In these sums the two spins have 0.43 and 0.58 states per eV and atom, with root-mean-square velocities of 5.03 and 4.50 × 10⁵ m/s. With one relaxation time, the current's spin polarisation is 4%, in favour of the minority spin.", "The remaining notes are on the crystal's structure and ground state.", "The magnetic order is undecided, since the lowest states are too close to rank with confidence. DFT often gives a metal weak moments that the real one lacks, so this one's may not be real."]}, "run_times": {"this_property": ["r²SCAN single point with band energies, 12 runs (4 atoms, 3,456 k-points, spin-polarised): from 12 s to 22 s (both of those: bands at 703 k-points) on 16 vCPUs (AMD EPYC), summing to 3.4 min.", "BoltzTraP2, band interpolation and Boltzmann transport, 3 runs (4 atoms, 17 bands): from 40 s (198 irreducible k-points) to 51 s (501 irreducible k-points) on 4 vCPUs (Intel Xeon), summing to 2.2 min.", "BoltzTraP2, band interpolation and Boltzmann transport (4 atoms, 17 bands, 3,513 irreducible k-points): 49 s on 32 vCPUs (AMD EPYC).", "Together these used 89 vCPU-minutes."]}}